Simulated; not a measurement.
{"formula": "Eu2Re6S11", "space_group": "R-3c", "property": "orbital make-up of the electronic states", "method": {"name": "r²SCAN, with Löwdin's projections of the states", "program": "our DFT code", "known_error": "In our tests on 61 crystals, our DFT code and VASP agreed within 0.05 eV on a centre and 1 point on a share nine times in ten, but another choice of orbitals often changes a share by 10 to 60% of itself, and typically moves a centre by 0.1 eV, or by 0.3 for an early metal's d and 0.7 for a metal's p."}, "notes": ["Our DFT code projects the states on free atoms' orbitals, made orthogonal by Löwdin's method, and our own script averages over energy, so counts and shares are approximate.", "A shell's centre is the mean energy of the middle 80% of its filled states, over all its element's atoms, and its marks are the means around their 10% and 90% points. Its count includes its share of the bonds, so a formally empty shell has one too.", "Energies are from the valence-band top, and states are counted down to −12 eV, or −17 for Eu 5d and S 3p. A shell may have gaps between its marks, so its centre is a mean and needn't be a level. Weight in a distant band can pull a mark far out, and the centre too.", "The shares of the highest filled and the lowest empty state are means over any states that are degenerate with them. Those within 0.3 eV can differ, since a flatter band nearby can outweigh that state.", "The rest of the states lies in shells that aren't named, such as most elements' outer s, or in no orbital, as between the atoms. Most metals' empty p shells aren't projected on, so their neighbours' counts and shares take in part of that weight.", "The d shell of Eu is wide enough to take in part of the neighbours' states, so its weight in the filled states can be too high.", "These states are calculated without spin–orbit coupling, which would split Eu 4f and Re 5d.", "The remaining notes are on the crystal's structure and ground state.", "r²SCAN can make the volume of a compound of divalent Eu 5% too small.", "r²SCAN puts europium's filled 4f states too high, so the real gap may be much wider than r²SCAN's.", "With spin–orbit coupling a gap in r²SCAN is usually too narrow, so it needn't be nearer the real one than the gap without.", "r²SCAN can choose the wrong magnetic order, or give one to a crystal that really has none."], "caution": "The crystal's structure or ground state is in some doubt; see the notes after the results.", "values": {"filled_shells": {"Eu 5d": {"electrons_per_atom": 1.3, "centre_eV": null, "lower_mark_eV": null, "upper_mark_eV": -2.0}, "Eu 4f": {"electrons_per_atom": 6.9, "centre_eV": -0.09, "lower_mark_eV": -0.1, "upper_mark_eV": 0.0}, "Re 5d": {"electrons_per_atom": 5.5, "centre_eV": -4.42, "lower_mark_eV": -7.3, "upper_mark_eV": -1.9}, "S 3p": {"electrons_per_atom": 4.5, "centre_eV": -4.41, "lower_mark_eV": -7.2, "upper_mark_eV": -1.9}}, "shares_within_0.3_eV_of_the_valence_band_top_percent": {"Eu 4f": 97, "S 3p": 1, "Re 5d": 1}, "shares_within_0.3_eV_of_the_conduction_band_bottom_percent": {"Re 5d": 70, "S 3p": 14, "Eu 5d": 7, "Eu 4f": 1, "the rest": 8}, "shares_of_the_highest_filled_state_percent": {"Eu 4f": 93, "S 3p": 5, "Re 5d": 1, "the rest": 1}, "shares_of_the_lowest_empty_state_percent": {"Re 5d": 69, "S 3p": 12, "Eu 5d": 11, "Eu 4f": 2, "the rest": 7}, "other_spins_edge_below_the_valence_band_top_eV": 0.83, "other_spins_edge_above_the_conduction_band_bottom_eV": 0.06, "top_and_bottom_have_opposite_spins": false}, "structure": {"cell": {"a": 9.068, "c": 31.553}, "sites": [["Eu", "12c", 0, 0, 0.1899], ["Re", "36f", 0.0288, 0.178, 0.4658], ["S", "12c", 0, 0, 0.0927], ["S", "18e", 0.7485, 0, 0.25], ["S", "36f", 0.0024, 0.3891, 0.1968]], "relaxed_in": "r²SCAN", "starting_structure": "a measured one from the Crystallography Open Database"}, "ground_state": {"method": "r²SCAN", "program": "our DFT code", "energy_above_hull_meV_per_atom": 0, "magnetic_order": "ferromagnetic", "kind_of_order_is_decided_in_this_method": false}, "notes_on_the_results": {"notes": ["Part of Eu 5d lies far down, among the s bands, which pull its lower mark down to −14.3 eV, and can pull its centre too, which comes out at −6.25 eV, so neither is given as a value.", "The remaining notes are on the crystal's structure and ground state.", "The magnetic order is undecided, since the lowest states are too close to rank with confidence.", "The ground state's band edges weren't searched for again with spin–orbit coupling, so its gap with that may be too wide."]}, "run_times": {"this_property": ["Our DFT code, r²SCAN single point with density of states (38 atoms, 4×4×4 k-mesh, 8×8×8 k-mesh for the density of states, spin-polarised): 5.6 min on 16 vCPUs (AMD EPYC)."]}}